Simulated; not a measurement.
{"title": "A matched pair for the selective deposition of TaN: Ta(NtBu)(NMe₂)₃, with aniline as the inhibitor, on W(110) and on Si₃N₄", "precursor": "Ta(NtBu)(NMe₂)₃ [(tert-butylimido)tris(dimethylamido)tantalum]", "inhibitor": "aniline", "co-reactant": "NH₃ [ammonia]", "series": ["Selective deposition: each precursor, after aniline, on two surfaces. The first is bare W(110), and the second is amorphous Si₃N₄ with 4.3 NH₂ and 4.3 NH per nm²"], "method": "Plane-wave PAW DFT, on periodic slabs. Learned potentials quenched any glass and proposed the poses and paths, and r²SCAN+rVV10 refined the lowest, so it gives the structures, bond lengths and charges. The other functionals' energies are single points on those structures, with hybrids only where the slab has a gap. A lower pose or path may exist, and only a few sorts of first reaction were searched. On a layer those were up to three sorts at what is left of the surface, and one attack on the inhibitor.", "known_errors": "Such calculations failed our test of whether they predict a measured selectivity. A kinetic rule, which we fixed beforehand, turned their energies into a call of growth on one surface, on the other, or with no selectivity. It was right for 22 of 50 published cases (44%), where always saying “no selectivity” is right for 25. Of the 25 selective cases it got 6 and had 3 backwards, and it called 9 of the other 25 selective. Where all the functionals agreed it was right for 19 of 38. On 24 further cases it got 11, as does that same guess. This tests the slabs, the energies and that rule together, and says nothing of any one energy's accuracy. The simpler comparisons of rates that are given here weren't tested themselves, and neither they nor the methods' agreement should be read as a forecast of whether or where a film grows. Each surface is one small, ideal patch, which is taken to stay as it is. A rate is that of the most reactive site that was found, however scarce, so a face with few such sites can seem as reactive as one with many. Steps, grain boundaries, dirt, later reactions, the precursor's decomposition in the gas and the growth of nuclei are left out, so a ratio of first steps' rates isn't a film's selectivity. This method's transition states missed our check against measurements: r²SCAN+rVV10 put 18 of 19, mostly of small molecules on silicon and metals, lower against the gas than experiments do, and was off by 0.38 eV on average (76% of their mean size, or 3.7 decades in a rate at 250 °C), and rev-vdW-DF2 by 0.30 eV (59%). A second check judged r²SCAN+rVV10's mean errors by pass marks that we fixed beforehand. Its measurements are mostly of small molecules, and its desorptions mostly of weakly bound ones, near 200 K. The 55 free-energy barriers to desorption from metals were 22% off, mostly too high, which passes, but is no better than guessing one value for all (rev-vdW-DF2 was 30% off, mostly too low, and misses). Without Au and Ag r²SCAN+rVV10's error is 32%, which would miss. The 31 on bare oxides and graphite were 18% off, which passes (rev-vdW-DF2 was 29% off, and misses). The 20 prefactors of desorption were 1.5 decades off, mostly too high, which only just passes, but is no better than guessing one value for all. The 16 free-energy barriers to a first reaction on metals were 26% off, mostly too low, which misses (rev-vdW-DF2 was 26% off, mostly too low, and misses). The 14 free-energy barriers to a layer's decomposition on metals were 51% off, mostly too high, which misses, and is no better than guessing one value for all (rev-vdW-DF2 was 50% off, and misses). The worst was four times too high, in a perfect layer that left its fragments no free site, and 3 more layers gave no value. The 10 chances that a precursor reacts at a collision were 4.2 decades off, too high in 8, which misses, and is no better than guessing one value for all (rev-vdW-DF2 was 4.0 decades off, too high in 8, and misses). About half of those references are our estimates from the dose that saturates a face, whereas the calculation is for its best site. The 12 chances that H₂ or CH₄ reacts at a collision with a metal were 1.6 decades off, too high in 12, which passes (rev-vdW-DF2 was 1.0 decades off, too high in 10, and passes). The 43 full layers' densities were 27% off, which misses. On metals the outcome was right for 42 of 43 molecules that react on heating, and 18 of 27 that leave whole, which misses. Another 5 of its slowest cases hadn't ended. No rate was checked for a precursor of Mo, Ru or Hf, on a native oxide, or for any precursor on a layer. The Si₃N₄ slab isn't in its lowest form. The values here count from the slab as it was prepared, unless they say otherwise.", "definitions": "Energies are electronic ones, in eV, with no zero-point term. A binding energy, a top and a reaction energy count from the surface and the molecule apart, and are negative where they lie lower. A reaction's top is its highest saddle, or what stands in for one, and its products may lie higher still. Its barrier is that top above the whole molecule's bound state, as it's given. No barrier was searched between that state and the gas or a path's start, so the desorption barrier is taken as the binding's size. A reaction's values are those of the site where its path was followed, and its product may lie lower at another. A table of the fastest reaction's rates takes each method's own fastest at each temperature. But on a layer each reaction's way in from the gas was followed too, and gives the top where it's the harder step. A layer's loss counts from the intact layer, with any co-reactant apart. It's that of one of the better-held molecules, so a weaker one may go sooner, and the last ones later. A method that has no value for it is given r²SCAN+rVV10's in the fates. Those and the uptakes are a freshly dosed layer's, before any co-reactant. A star marks what is bound to the surface, and ·H a molecule or ligand that has taken up a hydrogen.", "rates": {"about": "Rates are by transition-state theory, from each named method's energies on r²SCAN+rVV10's structures, with a value for each temperature. The spread is the range of the methods' logarithms. rev-vdW-DF2 and optB88-vdW are close kin, so their agreement shows little. Gases are ideal, with their translation, rigid rotation, symmetry number and spin. Calculated vibrations are r²SCAN+rVV10's harmonic ones, of the whole molecule and of the surface's light atoms that it engages. A small imaginary one counts as real, and any under 50 cm⁻¹ is raised to that. Estimated vibrations come from a rule of ours, which turns a gas's rigid motions into soft vibrations and is fitted to calculated ones, so their prefactors are only typical ones. On 919 calculated states, most of them outside that fit, it misses the free energy's thermal part by 12% on average (about 13-fold in a rate at 280 °C), and by far more with bulky ligands, so it's shifted to match a like calculated state where there is one. For a bulky precursor that is bonded or reacting on an insulator's layer, that shift instead comes from fits of ours to how tightly its structure is held, made on about 4,000 calculated states. With each face left out in turn, they miss those states' thermal part by 5% on average (about threefold in a rate at 250 °C). They're less sure in the most crowded states, and at a top that is no saddle. On a conductor's layer the same fits are used, and are less sure, since they were made on insulators. They're corrected there by half of their mean miss on the clean face, for that precursor or else for others. Every site is taken to cover 0.2 nm², to match the calculated one, to ignore its neighbours and to trap each molecule that strikes it while it's empty. Desorption follows from that by detailed balance. “At once” marks a constant over kT/h, about 10¹³ s⁻¹, where this theory fails and no spread is given. A reaction's rate is how fast an unreacted site is converted for good, if that were its only reaction. A product can fall back until its by-product leaves, or until a further step uses it up, which is assumed to take a second. Only the time that a site spends unreacted is counted, so a rate can exceed that step's. A layer's group that leaves as a molecule counts as lost only once it's in the gas. An H atom that splits off an arriving molecule on a metal is assumed not to return. The rate includes the wait for a molecule, so it can't exceed the collisions, and methods that all reach that limit may still differ on the barrier. Tunnelling, other conformers and a weakly bound molecule's free gliding are left out, so the spread isn't the whole error. These are single steps on an ideal face, and not rates of growth.", "celsius": [150, 250, 350], "pressures_Pa": {"precursor": 10, "inhibitor": 100, "co-reactant": 100}}, "surfaces": {"W(110)": {"is": "bare W(110)", "work_function_eV": {"r²SCAN+rVV10": 4.99}}, "Si₃N₄": {"is": "amorphous Si₃N₄ with 4.3 NH₂ and 4.3 NH per nm²", "note": "This is one patch of 1.2 nm² of one glass, whose sites differ from each other and from other patches'. Its top has tetrahedra that share an edge, which may be unusually reactive.", "slab's_band_edges_from_the_vacuum_eV": {"r²SCAN+rVV10": {"highest_filled": -4.53, "lowest_empty": -0.76}, "HSE06-D3(BJ)": {"highest_filled": -5.15, "lowest_empty": -0.75}}}}, "precursor_on_the_clean_surfaces": {"W(110)": {"cell": "1.13 nm², 64 atoms before the gas, 3×3 k-points and 510 eV", "whole_molecule": {"held_by": "4 bonds between its Ta and the face's W and 3 bonds between its N and the face's W", "shortest_distances_Å": {"its Ta to the face's W": 2.68, "its N to the face's W": 2.01}, "its_most_stretched_bond": "Ta–N, by 15%", "bader_charge_of_the_bound_molecule_e": -0.94, "binding_energy_eV": {"r²SCAN+rVV10": -4.6, "rev-vdW-DF2": -3.99, "optB88-vdW": -4.01, "spread": "0.61 eV (13%)"}, "vibrations": "calculated", "desorption": {"log10_prefactor_per_second_at_250_C": 24.0, "log10_rate_constant_per_second": {"r²SCAN+rVV10": [-30.7, -20.2, -13.1], "rev-vdW-DF2": [-23.5, -14.4, -8.2], "optB88-vdW": [-23.6, -14.5, -8.3], "spread": [7.2, 5.8, 4.9]}}}, "fastest_reaction_by_r²SCAN+rVV10_at_250_C": {"equation": "Ta(NtBu)(NMe₂)₃ → C₁₀H₂₆N₄Ta* + H*, by C–H scission", "doubts": ["Some of these results are doubtful; see the notes after them."], "sort": "scission of one of its C–H bonds", "lengths_at_its_top_Å": {"C–H, parting": 1.29}, "bader_charge_of_the_gas's_atoms_at_its_end_e": -1.84, "barrier_eV": {"r²SCAN+rVV10": 0.57, "rev-vdW-DF2": 0.61, "optB88-vdW": 0.74, "spread": "0.17 eV (30%)"}, "top_eV": {"r²SCAN+rVV10": -4.03, "rev-vdW-DF2": -3.38, "optB88-vdW": -3.26, "spread": "0.77 eV (19%)"}, "reaction_energy_eV": {"r²SCAN+rVV10": -5.89, "rev-vdW-DF2": -5.08, "optB88-vdW": -4.92, "spread": "0.97 eV (16%)"}, "vibrations": "calculated and estimated", "log10_prefactor_per_second_at_250_C": 13.4, "notes_on_the_results": {"doubts": ["Its reaction energy is that of a lower form of the product, to which no way was calculated."]}}, "log10_rate_of_the_fastest_reaction_per_site_per_second": {"r²SCAN+rVV10": [4.1, 4.1, 4.0], "rev-vdW-DF2": [4.1, 4.1, 4.0], "optB88-vdW": [4.1, 4.1, 4.0], "spread": [0.0, 0.0, 0.0]}, "other_reactions": [{"equation": "Ta(NtBu)(NMe₂)₃ → Ta(NtBu)(NMe₂)₂* + NMe₂*", "r²SCAN+rVV10": {"top_eV": -4.32, "reaction_energy_eV": -4.91}}, {"equation": "Ta(NtBu)(NMe₂)₃ → Ta(NMe₂)₃* + NtBu*", "doubts": ["Some of these results are doubtful; see the notes after them."], "r²SCAN+rVV10": {"reaction_energy_eV": -5.51}, "notes_on_the_results": {"doubts": ["On its path the molecule comes near its periodic image, so the values include that contact.", "Its reaction energy is that of a lower form of the product, to which no way was calculated."]}}]}, "Si₃N₄": {"cell": "1.16 nm², 105 atoms before the gas, 1×1 k-points and 510 eV", "doubts": ["Some of these results are doubtful; see the notes after them."], "whole_molecule": {"held_by": "no bond or hydrogen bond, going by distances", "shortest_distances_Å": {"its Ta to the face's H": 3.11}, "bader_charge_of_the_bound_molecule_e": -0.01, "binding_energy_eV": {"r²SCAN+rVV10": -1.15, "rev-vdW-DF2": -0.98, "optB88-vdW": -1.35, "HSE06-D3(BJ)": -1.29, "ωB97M-V": -1.27, "spread": "0.37 eV (32%)"}, "vibrations": "calculated", "desorption": {"log10_prefactor_per_second_at_250_C": 19.3, "log10_rate_constant_per_second": {"r²SCAN+rVV10": [6.8, 9.2, 10.8], "rev-vdW-DF2": [8.9, 10.9, 12.2], "optB88-vdW": [4.4, 7.3, 9.2], "HSE06-D3(BJ)": [5.1, 7.9, 9.7], "ωB97M-V": [5.3, 8.0, 9.8], "spread": [4.5, 3.6, 3.0]}}}, "fastest_reaction_by_r²SCAN+rVV10_at_250_C": {"equation": "N–H* + Ta(NtBu)(NMe₂)₃ → N–Ta(NtBu)(NMe₂)₂* + HNMe₂", "doubts": ["Some of these results are doubtful; see the notes after them."], "sort": "exchange of its NMe₂ with the face's N–H", "lengths_at_its_top_Å": {"N–H, parting": 1.25, "H–N, forming": 1.37, "Ta–N, forming": 2.34}, "barrier_eV": {"r²SCAN+rVV10": 0.55, "rev-vdW-DF2": 0.57, "optB88-vdW": 0.57, "HSE06-D3(BJ)": 0.57, "ωB97M-V": 0.62, "spread": "0.07 eV (13%)"}, "top_eV": {"r²SCAN+rVV10": -0.6, "rev-vdW-DF2": -0.41, "optB88-vdW": -0.78, "HSE06-D3(BJ)": -0.72, "ωB97M-V": -0.65, "spread": "0.37 eV (62%)"}, "reaction_energy_with_the_by_product_in_the_gas_eV": {"r²SCAN+rVV10": -0.79, "rev-vdW-DF2": -0.69, "optB88-vdW": -0.96, "HSE06-D3(BJ)": -1.06, "ωB97M-V": -0.95, "spread": "0.37 eV (47%)"}, "desorption_barrier_of_the_by_product_eV": {"r²SCAN+rVV10": 0.61, "rev-vdW-DF2": 0.48, "optB88-vdW": 0.63, "HSE06-D3(BJ)": 0.52, "ωB97M-V": 0.66, "spread": "0.18 eV (30%)"}, "vibrations": "calculated", "log10_prefactor_per_second_at_250_C": 11.1, "notes_on_the_results": {"doubts": ["On its path the molecule comes near its periodic image, so the values include that contact."]}}, "log10_rate_of_the_fastest_reaction_per_site_per_second": {"r²SCAN+rVV10": [3.0, 1.6, 0.7], "rev-vdW-DF2": [0.8, -0.2, -0.9], "optB88-vdW": [4.1, 3.3, 2.1], "HSE06-D3(BJ)": [3.9, 2.8, 1.6], "ωB97M-V": [3.5, 2.1, 1.1], "spread": [3.3, 3.5, 3.0]}, "other_reactions": [{"equation": "N–H* + Ta(NtBu)(NMe₂)₃ → N–Ta(NHtBu)(NMe₂)₃*", "r²SCAN+rVV10": {"top_eV": -0.45, "reaction_energy_eV": -1.4}, "notes_on_the_results": {"doubts": ["At 250 °C its product mostly falls back."]}}, {"equation": "Ta(NtBu)(NMe₂)₃ → TaC₁₀H₂₇N₄*, with new covalent bonds, with further changes of bonds", "r²SCAN+rVV10": {"reaction_energy_eV": -1.62}, "notes_on_the_results": {"doubts": ["Bonds other than its own changed too, and the energies include that."]}}], "notes_on_the_results": {"doubts": ["The bound molecule comes within 2.7 Å of its periodic image, so its energy includes that contact."]}}}, "inhibitor_on_the_clean_surfaces": {"W(110)": {"cell": "1.13 nm², 64 atoms before the gas, 3×3 k-points and 510 eV", "whole_molecule": {"held_by": "10 bonds between its C and the face's W and 1 bond between its N and the face's W", "shortest_distances_Å": {"its C to the face's W": 2.19, "its N to the face's W": 2.28}, "its_most_stretched_bond": "C–C, by 6%", "bader_charge_of_the_bound_molecule_e": -1.12, "binding_energy_eV": {"r²SCAN+rVV10": -3.68, "rev-vdW-DF2": -3.2, "optB88-vdW": -2.91, "spread": "0.77 eV (21%)"}, "vibrations": "calculated", "desorption": {"log10_prefactor_per_second_at_250_C": 19.5, "log10_rate_constant_per_second": {"r²SCAN+rVV10": [-24.6, -16.1, -10.4], "rev-vdW-DF2": [-18.8, -11.5, -6.5], "optB88-vdW": [-15.3, -8.7, -4.2], "spread": [9.3, 7.4, 6.2]}}}, "fastest_reaction_by_r²SCAN+rVV10_at_250_C": {"equation": "aniline → NHPh* + H*, by N–H scission", "doubts": ["Some of these results are doubtful; see the notes after them."], "sort": "scission of its N–H bond", "lengths_at_its_top_Å": {"N–H, parting": 1.38}, "bader_charge_of_the_gas's_atoms_at_its_end_e": -1.82, "barrier_eV": {"r²SCAN+rVV10": 0.92, "rev-vdW-DF2": 0.89, "optB88-vdW": 0.91, "spread": "0.03 eV (3%)"}, "top_eV": {"r²SCAN+rVV10": -2.77, "rev-vdW-DF2": -2.31, "optB88-vdW": -2.0, "spread": "0.77 eV (28%)"}, "vibrations": "calculated", "log10_prefactor_per_second_at_250_C": 13.5, "notes_on_the_results": {"doubts": ["By r²SCAN+rVV10 at 250 °C its H could return within a second, so its rate holds only if that H is carried off.", "Its reaction energy is that of a lower form of the product, to which no way was calculated."]}}, "log10_rate_of_the_fastest_reaction_per_site_per_second": {"r²SCAN+rVV10": [4.4, 5.3, 5.3], "rev-vdW-DF2": [4.8, 5.3, 5.3], "optB88-vdW": [4.5, 5.3, 5.3], "spread": [0.4, 0.0, 0.0]}, "other_reactions": [{"equation": "aniline → C₆H₆N* + H*, by C–H scission", "r²SCAN+rVV10": {"top_eV": -2.75}}]}, "Si₃N₄": {"cell": "1.16 nm², 105 atoms before the gas, 1×1 k-points and 510 eV", "whole_molecule": {"held_by": "1 hydrogen bond between its H and the face's N", "shortest_distances_Å": {"its H to the face's N": 2.11}, "bader_charge_of_the_bound_molecule_e": -0.02, "binding_energy_eV": {"r²SCAN+rVV10": -0.89, "rev-vdW-DF2": -0.82, "optB88-vdW": -0.97, "HSE06-D3(BJ)": -0.98, "ωB97M-V": -0.91, "spread": "0.16 eV (18%)"}, "vibrations": "calculated", "desorption": {"log10_prefactor_per_second_at_250_C": 17.1, "log10_rate_constant_per_second": {"r²SCAN+rVV10": [7.8, 9.6, 10.8], "rev-vdW-DF2": [8.7, 10.3, 11.4], "optB88-vdW": [6.8, 8.8, 10.1], "HSE06-D3(BJ)": [6.8, 8.8, 10.1], "ωB97M-V": [7.6, 9.4, 10.7], "spread": [1.9, 1.5, 1.3]}}}, "fastest_reaction_by_r²SCAN+rVV10_at_250_C": {"equation": "aniline → NHPh* + H*, by N–H scission, opening one of the face's Si–N bonds", "sort": "scission of its N–H bond", "lengths_at_its_top_Å": {"N–H, parting": 1.36, "N–Si, parting": 1.89, "H–N, forming": 1.26, "N–Si, forming": 2.05}, "bader_charge_of_the_gas's_atoms_at_its_end_e": -0.46, "barrier_eV": {"r²SCAN+rVV10": 1.58, "rev-vdW-DF2": 1.53, "optB88-vdW": 1.59, "HSE06-D3(BJ)": 1.59, "ωB97M-V": 1.71, "spread": "0.18 eV (11%)"}, "top_eV": {"r²SCAN+rVV10": 0.69, "rev-vdW-DF2": 0.71, "optB88-vdW": 0.62, "HSE06-D3(BJ)": 0.61, "ωB97M-V": 0.8, "spread": "0.19 eV (28%)"}, "vibrations": "calculated", "log10_prefactor_per_second_at_250_C": 11.9}, "log10_rate_of_the_fastest_reaction_per_site_per_second": {"r²SCAN+rVV10": [-8.0, -6.9, -7.6], "rev-vdW-DF2": [-8.3, -7.6, -8.0], "optB88-vdW": [-7.1, -6.1, -6.9], "HSE06-D3(BJ)": [-7.1, -6.0, -6.8], "ωB97M-V": [-9.3, -7.6, -7.5], "spread": [2.2, 1.6, 1.2]}, "other_reactions": [{"equation": "NH₂* + aniline → NHPh* + NH₃", "r²SCAN+rVV10": {"top_eV": 0.96, "reaction_energy_with_the_by_product_in_the_gas_eV": -0.27}}]}}, "inhibitor_layers": {"W(110)": {"form": "a layer of C₆H₆N from aniline, held by N–W and C–W bonds (aniline → C₆H₆N* + ½ H₂)", "molecules_in_the_cell": 4, "molecules_per_nm2": 2.7, "height_Å": 3.5, "bonds_to_the_face": {"N–W": {"for_each_molecule": 2.0, "mean_Å": 2.21}, "C–W": {"for_each_molecule": 6.0, "mean_Å": 2.4}}, "share_of_the_face_hidden_from_above": 0.9, "widest_opening_from_above_Å": 1.9, "widest_opening_with_one_missing_Å": 4.2, "energy_of_adding_the_first_eV": {"r²SCAN+rVV10": -3.16, "rev-vdW-DF2": -2.84, "optB88-vdW": -2.62, "spread": "0.54 eV (17%)"}, "loss_by_NH₃": {"equation": "C₆H₆N* + NH₃ → aniline + NH₂*", "doubts": ["Some of these results are doubtful; see the notes after them."], "note": "In r²SCAN+rVV10 its top is crossed far faster than this, and the rate is set by the escape of what leaves.", "vibrations": "calculated", "notes_on_the_results": {"doubts": ["This is of NH₃'s binding. The face has rearranged under the bound molecule, in that 1 of its W–C bonds parted. The binding includes that, and no barrier to it was searched for.", "The layer is crowded, in that its weakest molecule gains 1.6 eV less than a lone one in r²SCAN+rVV10. Any one molecule's loss can relieve that, so a fast loss may only thin the layer."]}}}, "Si₃N₄": {"no_layer": "No layer was built, since by r²SCAN+rVV10 the whole molecule leaves within a second even at 100 °C, and no reaction that was found would leave a lasting product within an hour at 1 kPa and up to 400 °C."}}, "precursor_on_a_full_layer": {"W(110)": {"cell": "1.48 nm², with 136 atoms in the slab and its layer, 2×2 k-points and a cutoff of 510 eV", "not_searched": ["The clean face's reaction Ta(NtBu)(NMe₂)₃ → Ta(NMe₂)₃* + NtBu* wasn't searched here."], "whole_molecule": {"held_by": "no bond or hydrogen bond, going by distances", "shortest_distances_Å": {"its H to an inhibitor's C": 2.51}, "height_of_its_Ta_above_the_undisturbed_layer's_highest_heavy_atom_Å": 1.7, "bader_charge_of_the_bound_molecule_e": -0.01, "binding_energy_eV": {"r²SCAN+rVV10": -1.02, "rev-vdW-DF2": -0.84, "optB88-vdW": -1.18, "spread": "0.34 eV (33%)"}, "vibrations": "estimated", "desorption": {"log10_prefactor_per_second_at_250_C": 19.8, "log10_rate_constant_per_second": {"r²SCAN+rVV10": [8.9, 11.0, 12.4], "rev-vdW-DF2": [11.0, 12.7, "at once"], "optB88-vdW": [7.0, 9.5, 11.1], "spread": [4.0, 3.2, null]}}}, "fastest_reaction_by_r²SCAN+rVV10_at_250_C": {"equation": "Ta(NtBu)(NMe₂)₃ → C₁₀H₂₆N₄Ta* + H*, by C–H scission", "doubts": ["Some of these results are doubtful; see the notes after them."], "sort": "scission of one of its C–H bonds", "lengths_at_its_top_Å": {"C–H, parting": 1.87}, "barrier_eV": {"r²SCAN+rVV10": 1.26, "rev-vdW-DF2": 1.24, "optB88-vdW": 1.3, "spread": "0.06 eV (5%)"}, "top_eV": {"r²SCAN+rVV10": 0.24, "rev-vdW-DF2": 0.4, "optB88-vdW": 0.12, "spread": "0.28 eV (117%)"}, "reaction_energy_eV": {"r²SCAN+rVV10": -0.32, "rev-vdW-DF2": -0.08, "optB88-vdW": -0.4, "spread": "0.32 eV (100%)"}, "vibrations": "estimated", "log10_prefactor_per_second_at_250_C": 12.7, "notes_on_the_results": {"doubts": ["By r²SCAN+rVV10 at 250 °C its H could return within a second, so its rate holds only if that H is carried off.", "Its saddle wasn't followed down to the reactants and the products.", "Its product has a TaC₁₀H₂₆N₄ with no bond to the face or the layer. Whether that would stay wasn't calculated.", "The search moved inhibitors by up to 2.5 Å across the face, and the energies include that. No barrier to those moves was calculated, so the layer may block more than this shows."]}}, "log10_rate_of_the_fastest_reaction_per_site_per_second": {"r²SCAN+rVV10": [-4.8, -4.5, -4.3], "rev-vdW-DF2": [-6.6, -6.0, -5.5], "optB88-vdW": [-3.3, -3.3, -3.3], "spread": [3.3, 2.7, 2.2]}, "other_reactions": [{"equation": "Ta(NtBu)(NMe₂)₃ → Ta(NtBu)(NMe₂)₂* + NMe₂*", "doubts": ["Some of these results are doubtful; see the notes after them."], "r²SCAN+rVV10": {"top_eV": 0.43, "reaction_energy_eV": -0.49}, "notes_on_the_results": {"doubts": ["At 250 °C its product mostly falls back.", "The search moved inhibitors by up to 1.8 Å across the face, and the energies include that. No barrier to those moves was calculated, so the layer may block more than this shows."]}}, {"equation": "[C₆H₅N]H* + Ta(NtBu)(NMe₂)₃ → [C₆H₅N]Ta(NtBu)(NMe₂)₂* + HNMe₂, where the inhibitor's group is in square brackets", "r²SCAN+rVV10": {"reaction_energy_with_the_by_product_in_the_gas_eV": -0.58}}]}}, "precursor_on_a_layer_with_one_molecule_missing": {"W(110)": {"cell": "1.48 nm², with 123 atoms in the slab and its layer, 2×2 k-points and a cutoff of 510 eV", "not_searched": ["The clean face's reaction Ta(NtBu)(NMe₂)₃ → Ta(NMe₂)₃* + NtBu* wasn't searched here."], "whole_molecule": {"held_by": "no bond or hydrogen bond, going by distances", "shortest_distances_Å": {"its H to the face's W": 2.41}, "height_of_its_Ta_above_the_undisturbed_layer's_highest_heavy_atom_Å": 3.3, "bader_charge_of_the_bound_molecule_e": -0.04, "binding_energy_eV": {"r²SCAN+rVV10": -1.2, "rev-vdW-DF2": -1.01, "optB88-vdW": -1.31, "spread": "0.30 eV (25%)"}, "vibrations": "estimated", "desorption": {"log10_prefactor_per_second_at_250_C": 19.8, "log10_rate_constant_per_second": {"r²SCAN+rVV10": [6.8, 9.3, 10.9], "rev-vdW-DF2": [9.0, 11.1, 12.5], "optB88-vdW": [5.5, 8.2, 10.1], "spread": [3.5, 2.9, 2.4]}}}, "fastest_reaction_by_r²SCAN+rVV10_at_250_C": {"equation": "Ta(NtBu)(NMe₂)₃ → C₁₀H₂₆N₄Ta* + H*, by C–H scission", "doubts": ["Some of these results are doubtful; see the notes after them."], "sort": "scission of one of its C–H bonds", "lengths_at_its_top_Å": {"C–H, parting": 1.51}, "barrier_eV": {"r²SCAN+rVV10": 0.72, "rev-vdW-DF2": 0.73, "optB88-vdW": 0.83, "spread": "0.11 eV (15%)"}, "top_eV": {"r²SCAN+rVV10": -0.49, "rev-vdW-DF2": -0.28, "optB88-vdW": -0.49, "spread": "0.21 eV (43%)"}, "reaction_energy_eV": {"r²SCAN+rVV10": -1.58, "rev-vdW-DF2": -1.15, "optB88-vdW": -1.27, "spread": "0.43 eV (27%)"}, "vibrations": "estimated", "log10_prefactor_per_second_at_250_C": 13.2, "notes_on_the_results": {"doubts": ["By r²SCAN+rVV10 at 250 °C its H could return within a second, so its rate holds only if that H is carried off."]}}, "log10_rate_of_the_fastest_reaction_per_site_per_second": {"r²SCAN+rVV10": [3.8, 2.8, 1.9], "rev-vdW-DF2": [1.7, 0.8, 0.3], "optB88-vdW": [3.8, 2.8, 2.0], "spread": [2.1, 2.0, 1.7]}, "other_reactions": [{"equation": "Ta(NtBu)(NMe₂)₃ → Ta(NtBu)(NMe₂)₂* + NMe₂*", "r²SCAN+rVV10": {"top_eV": -0.26, "reaction_energy_eV": -1.07}, "notes_on_the_results": {"doubts": ["At 250 °C its product mostly falls back."]}}]}}, "comparison": {"about": "These are calculated steps on ideal slabs, and no forecast of whether or where a film grows, even where the methods agree. A rule that we built on such steps called 22 of 50 published cases of selective deposition rightly (44%), where always saying “no selectivity” gets 25. What follows comes from the same states as the rates above. The precursor's uptake is how often an empty site gains it for at least a second. Where the bound molecule stays that long, every collision is assumed to count, less any that a calculated saddle before that state turns back. Otherwise it's the collisions times the chance of its likeliest reaction that leaves its central atom there. It has a range where a product can fall back or carry that atom off, or where the whole molecule, if it ignored its neighbours, would fill most sites but leaves within a second, as the further step that uses that state up takes a second or no time. Where r²SCAN+rVV10 has a by-product leave within that second, its calculated exit is the further step, and gives no range. By our own criterion the inhibitor stays where a lone molecule takes the layer's form within 100 s at 100 Pa, and then can't return to the gas within a second. A form that loses an H to a metal, or an acidic one to a bare metallic nitride's N or a metal's adsorbed O (whose hop to the metal is assumed), stays instead unless it's over 0.2 eV uphill in free energy, with that H adsorbed or gone as H₂ at 0.1 Pa, and always where we lack the H's energy. The layer is then taken to be complete, unless heat removes one of its molecules, or takes one over the top of a scission on a metal (other than a β hydrogen's), within a second, which may only thin it, and the precursor then has no rate. Nor has it where a form that wouldn't last crosses such a top, or loses one of two fragments other than H, sooner than it returns to the gas. Otherwise, where no form stays the surface is taken to be clean, though a few molecules may still break there, and where only another form does, whose layer wasn't calculated, the precursor has no rate. A layer is full by our own cut-off on what a further molecule gains, and a missing molecule's site is as it was before the inhibitor came. Further bonds, cross-links and reactions of a molecule's leftover ligands are left out, and only a few sorts of loss were searched. A form that has given off a by-product is assumed not to return, though on a hydroxylated oxide it might, by taking a neighbouring OH's proton.", "the_inhibitor's_fate": {"W(110)": {"note": "These leave out its decomposition, which has no calculated rate.", "r²SCAN+rVV10": ["stays unless it decomposes", "stays unless it decomposes", "stays unless it decomposes"], "rev-vdW-DF2": ["stays unless it decomposes", "stays unless it decomposes", "stays unless it decomposes"], "optB88-vdW": ["stays unless it decomposes", "stays unless it decomposes", "stays unless it decomposes"]}, "Si₃N₄": {"r²SCAN+rVV10": ["reacts too slowly to stay", "reacts too slowly to stay", "reacts too slowly to stay"], "rev-vdW-DF2": ["reacts too slowly to stay", "reacts too slowly to stay", "reacts too slowly to stay"], "optB88-vdW": ["reacts too slowly to stay", "reacts too slowly to stay", "reacts too slowly to stay"], "HSE06-D3(BJ)": ["reacts too slowly to stay", "reacts too slowly to stay", "reacts too slowly to stay"], "ωB97M-V": ["reacts too slowly to stay", "reacts too slowly to stay", "reacts too slowly to stay"]}}, "log10_of_the_precursor's_uptake_on_W(110)_over_that_on_Si₃N₄": {"without the inhibitor": {"r²SCAN+rVV10": [1.1, 2.5, 3.4], "rev-vdW-DF2": [3.4, 4.3, 4.9], "optB88-vdW": [0.0, 0.8, 1.9], "spread": [3.4, 3.5, 3.0]}}, "at_250_C": {"the inhibitor": "By r²SCAN+rVV10, on W(110) the inhibitor stays unless it decomposes, and on Si₃N₄ it reacts too slowly to stay. On W(110) no rate is given for the layer's loss by heat.", "without the inhibitor": "By r²SCAN+rVV10, on W(110) the precursor binds by 4.6 eV and stays, and is assumed to be taken up at every collision, which is an upper limit, as any barrier on its way in is left out. On Si₃N₄ the precursor is taken up by reacting (N–H* + Ta(NtBu)(NMe₂)₃ → N–Ta(NtBu)(NMe₂)₂* + HNMe₂), at about 10^2 s⁻¹. Its calculated uptake is at least tenfold faster on W(110) by r²SCAN+rVV10 and rev-vdW-DF2, but within tenfold on the two by optB88-vdW. It's over 1 s⁻¹ on both by r²SCAN+rVV10 and optB88-vdW."}}, "run_times": {"about": "Measured hours of all the calculations that this pair draws on, most of which other records share. A card is a GPU.", "programs": ["dft", "dft", "PET-MAD-S 1.6.0", "simple-dftd3 1.7"], "r²SCAN+rVV10": {"core_hours": 1464.3}, "rev-vdW-DF2": {"core_hours": 213.33}, "optB88-vdW": {"core_hours": 232.57}, "HSE06-D3(BJ)": {"core_hours": 18.63, "card_hours": 0.05}, "ωB97M-V": {"core_hours": 38.94, "card_hours": 0.09}, "searches, and other runs": {"core_hours": 495.42, "card_hours": 0.29}}}